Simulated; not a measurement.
{"formula": "CdZn2Se3", "space_group": "Cc", "property": "surface energy and band edges", "of": {"face": "(1 0 1)", "terminations": ["Se, with CdZn2Se at 0.11 Å beneath it as cut", "Se, with CdZn2Se at 0.11 Å beneath it as cut"]}, "method": {"name": "r²SCAN+rVV10 on a slab, with HSE06 for the band edges that are marked so", "program": "dft", "known_error": "In our tests on ten faces, ionisation energies were on average 0.4 eV off in HSE06 and 0.8 in r²SCAN, and up to 1.1 and 1.7 too low (MgO), and seven faces' affinities 0.3 and 0.4 eV off on average, and up to 0.9 and 1.2; the surface energy is untested."}, "notes": ["The cut breaks 5.6 Zn–Se (2.43 to 2.46 Å) and 2.8 Cd–Se (2.62 to 2.63 Å) bonds per nm², for the two new faces together.", "The slab's two sides end in the same planes, but their atoms may lie differently, so its energy and stress are their means, and any pair of numbers has one for each.", "The slab is bare and stoichiometric. A learned potential (PET-OMat) chose its cut and starting positions, from which r²SCAN+rVV10 relaxed it, with its middle held. A reconstruction may have been missed.", "The remaining notes are on the crystal's structure and ground state.", "The gap in r²SCAN+rVV10 is typically 20 to 30% too narrow, by our tests."], "values": {"mean_surface_energy_J_per_m2": 0.52, "ionisation_energy_eV": [5.88, 5.94], "electron_affinity_eV": [4.37, 4.43], "ionisation_energy_hse06_eV": [6.19, 6.25], "electron_affinity_hse06_eV": [4.12, 4.18], "mean_tensile_surface_stress_averaged_over_directions_N_per_m": 0.3, "outer_atoms_move_out_from_slab_middle_A": [{"Se": 0.16}, {"Se": 0.23}]}, "structure": {"cell": {"a": 7.084, "b": 12.316, "c": 7.061, "beta": 109.12}, "sites": [["Cd", "4a", 0, 0.0866, 0], ["Zn", "4a", 0.0004, 0.4169, 0.0027], ["Zn", "4a", 0.0014, 0.2546, 0.5036], ["Se", "4a", 0.1069, 0.4185, 0.37], ["Se", "4a", 0.1348, 0.2615, 0.8719], ["Se", "4a", 0.1373, 0.0938, 0.3931]], "relaxed_in": "r²SCAN+rVV10", "starting_structure": "a calculated one from the Alexandria database", "slab": {"atoms": 96, "thickness_A": 16.4, "surface_cell": {"a": 11.52, "b": 12.32, "gamma": 90.0}}}, "ground_state": {"method": "r²SCAN+rVV10", "program": "dft", "energy_above_hull_meV_per_atom": 7, "magnetic_order": "none"}, "run_times": {"this_property": ["The learned potential PET-OMat, first guess at the structure, which DFT may not use (12 atoms): 7 s on 4 vCPUs (Intel Xeon).", "The learned potential PET-OMat, screening and relaxations of candidate slabs, 3 runs (at most 128 atoms): from 46 s (1 face) to 3.0 min (14 faces) on 16 vCPUs, summing to 5.3 min.", "r²SCAN+rVV10 relaxation in a fixed cell, 2 runs (cell with vacuum, 4 steps): 4 s (24 atoms, 9 k-points) and 5 s (60 atoms, 3 k-points) on one H100 GPU.", "r²SCAN+rVV10 relaxation in a fixed cell, 4 runs (cell with vacuum): from 40 s (36 atoms, 9 k-points, 5 steps) to 2.5 min (96 atoms, 4 k-points, 4 steps) on 16 vCPUs (AMD EPYC), summing to 6.1 min.", "r²SCAN+rVV10 single point, 5 runs: from 15 s (12 atoms, 36 k-points) to 44 s (24 atoms, 9 k-points, cell with vacuum) on 4 vCPUs, summing to 2.3 min.", "r²SCAN+rVV10 single point, 9 runs (cell with vacuum): from 20 s (36 atoms, 9 k-points) to 1.9 min (96 atoms, 4 k-points) on 16 vCPUs (AMD EPYC), summing to 8.1 min.", "r²SCAN+rVV10 single point with band energies, 3 runs (cell with vacuum): from 66 s (36 atoms, 9 k-points, bands at 20 k-points) to 4.9 min (96 atoms, 4 k-points, bands at 12 k-points) on 16 vCPUs (AMD EPYC), summing to 11 min.", "r²SCAN+rVV10 single point with band energies, 2 runs (12 atoms, bands at 1 k-point): 15 s (3×3×3 k-mesh) and 19 s (36 k-points) on 4 vCPUs (AMD EPYC).", "HSE06 single point with band energies (12 atoms, 36 k-points, bands at 1 k-point): 34 s on 16 vCPUs (AMD EPYC).", "HSE06 single point, 3 runs (cell with vacuum): from 5.6 min (24 atoms, 4 k-points) to 56 min (60 atoms, 2 k-points) on 16 vCPUs (AMD EPYC), summing to 1.9 h.", "Together these used 39 vCPU-hours and 9 s of an H100.", "These runs were for 3 cuts of its faces together."]}}